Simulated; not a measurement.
{"formula": "Pd5Cu6Au", "space_group": "Immm", "property": "Mössbauer parameters", "of": {"nucleus": "197Au"}, "method": {"name": "r²SCAN", "program": "dft", "known_error": "Those of linear gold(I) were 11 to 38% too small, and those of square-planar gold(III) up to 1.9 mm/s off, most of all where the measured one is near zero."}, "notes": ["Spin–orbit coupling is left out, which can move the gradients at and beside Au. In our tests it moved some heavy elements' by next to nothing, and Bi's in Bi₂Se₃ by over half."], "caution": "Some of these results are doubtful; see the notes after them.", "structure": {"cell": {"a": 4.229, "b": 5.997, "c": 12.686}, "sites": [["Pd", "2a", 0, 0, 0], ["Pd", "4i", 0, 0, 0.3342], ["Pd", "4j", 0.5, 0, 0.1677], ["Cu", "4h", 0, 0.2563, 0.5], ["Cu", "8l", 0, 0.2469, 0.1681], ["Au", "2d", 0.5, 0, 0.5]], "relaxed_in": "r²SCAN", "starting_structure": "a calculated one from the Alexandria database"}, "values": {"sites": {"Au": {"isomer_shift_mm_per_s": null, "quadrupole_splitting_mm_per_s": -0.02}}}, "ground_state": {"method": "r²SCAN", "program": "dft", "energy_above_hull_meV_per_atom": 0, "magnetic_order": "none"}, "notes_on_the_results": {"notes": ["The parameters are for atoms at rest. Velocities are for the γ ray of 77.3 keV. The splitting has the sign of eQVzz, for the ground level's tabulated quadrupole moment Q of +547 mb (Stone, IAEA, INDC(NDS)-0833, 2021).", "At Au the isomer shift comes out as +1.37 mm/s.", "At Au, a coarser mesh of k-points changes the quadrupole splitting by 0.02 mm/s.", "So its gradient, in 10²¹ V/m², isn't given as a value: Vzz = −0.20 along c and η = 0.83.", "By Löwdin's projections in the DFT code, Au's d orbitals hold 9.75 electrons, and dxy + dx²−y² − (dxz + dyz)/2 − dz² is 0.00, with z along the axis of Vzz. These counts move charge from anions to cations, so they compare only between sites with like neighbours, and to about 0.03 electron. A positive imbalance makes Vzz more positive, but uneven p orbitals, which aren't counted, often outweigh it.", "The isomer shift is against a source in Pt, from the density at the nucleus by a straight line that is fitted to the measured shifts of 12 sites. It misses those by nearly a fifth of their range, so the shift isn't given as a value."]}, "run_times": {"this_property": ["r²SCAN single point with electric field gradients (12 atoms, 1,125 k-points): 75 s on 4 vCPUs (Intel Xeon).", "r²SCAN single point with electric field gradients on a coarser k-mesh as a check (12 atoms, 540 k-points): 50 s on 4 vCPUs (Intel Xeon).", "r²SCAN single point (12 atoms, 540 k-points): 59 s on 4 vCPUs (Intel Xeon).", "Together these used 12 vCPU-minutes."]}}